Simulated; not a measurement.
{"formula": "Ca3Ni2Si7", "space_group": "Cmmm", "property": "electric field gradients and quadrupole couplings", "method": {"name": "r²SCAN", "program": "our DFT code", "known_error": "In our tests on 74 crystals, 83 quadrupole couplings of various elements lay typically 10% from the measured ones, and within 25% four times in five, though small ones can be far off."}, "notes": ["The gradients are for atoms at rest. Vzz is the tensor's principal value of largest size. A coupling is the size of eQVzz/h, for the isotope's tabulated quadrupole moment Q (Stone, IAEA, INDC(NDS)-0833, 2021). A site's number counts its element's sites in the structure's order.", "The gradient at Ni is less sure than the known error says. In our repeats of gradients over 0.3 × 10²¹ V/m² that passed our other checks, our DFT code's and VASP's sizes differed by over a quarter at 17 of 48 sites of Ni and 12 of 44 of Ir, against 4% of all others."], "caution": "Some of these results are doubtful; see the notes after them.", "values": {"sites": {"Ca1": {"Vzz_1e21_V_per_m2": -0.63, "asymmetry": 0.74, "Vzz_axis": "along a", "isotope": "43Ca", "quadrupole_coupling_size_MHz": 0.62, "highest_NQR_line_MHz": 0.125}, "Ca2": {"Vzz_1e21_V_per_m2": -0.57, "asymmetry": 0.79, "Vzz_axis": "along a", "isotope": "43Ca", "quadrupole_coupling_size_MHz": 0.561, "highest_NQR_line_MHz": 0.112}, "Ni": {"Vzz_1e21_V_per_m2": -1.79, "asymmetry": 0.39, "isotope": "61Ni", "quadrupole_coupling_size_MHz": 6.99, "highest_NQR_line_MHz": 3.58}, "Si1": {"Vzz_1e21_V_per_m2": 3.01, "asymmetry": 0.43}, "Si2": {"Vzz_1e21_V_per_m2": 2.27, "asymmetry": 0.32}, "Si3": {"Vzz_1e21_V_per_m2": 6.18, "asymmetry": 0.12}, "Si4": {"Vzz_1e21_V_per_m2": 4.58, "asymmetry": 0.15}}}, "structure": {"cell": {"a": 3.969, "b": 24.815, "c": 4.13}, "sites": [["Ca", "2a", 0, 0, 0], ["Ca", "4j", 0, 0.3175, 0.5], ["Ni", "4i", 0, 0.1289, 0], ["Si", "2c", 0.5, 0, 0.5], ["Si", "4i", 0, 0.222, 0], ["Si", "4i", 0, 0.4139, 0], ["Si", "4j", 0, 0.086, 0.5]], "relaxed_in": "r²SCAN", "starting_structure": "a calculated one from the Alexandria database"}, "ground_state": {"method": "r²SCAN", "program": "our DFT code", "energy_above_hull_meV_per_atom": 138, "magnetic_order": "none"}, "notes_on_the_results": {"notes": ["At Ni, Si1, Si2, Si3 and Si4, a coarser mesh of k-points may change the gradient by up to a quarter, or by 0.04 × 10²¹ V/m² where it is small."]}, "run_times": {"this_property": ["Our DFT code, r²SCAN single point with electric field gradients, 2 runs (12 atoms): 7 s (560 k-points) and 20 s (960 k-points) on 16 vCPUs."]}}